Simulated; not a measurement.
{"formula": "ScNiB4", "space_group": "Pbam", "property": "surface energy and work function", "of": {"face": "(1 0 0)", "termination": "B, with ScNiB2 at 0.62 Å beneath it as cut"}, "method": {"name": "r²SCAN on a slab", "program": "dft", "known_error": "In our r²SCAN tests, work functions were 0.2 eV too low on average and up to 0.7 (37 faces of 16 crystals), and five elements' mean surface energies within 21% of measurement; compounds' are untested."}, "notes": ["The slab has no spin, so any moment that Ni would take up at the face is left out.", "The surface stress is rough: in our test on one face of a metal, it went from 0.8 to 1.9 N/m with the mesh and the thickness.", "The cut breaks 33.1 Sc–B (2.53 to 2.58 Å), 22.1 Ni–B (2.19 to 2.22 Å), 11.0 B–B (1.71 to 1.79 Å), 11.0 Sc–Ni (2.93 to 3.01 Å), 8.3 Sc–Sc (3.65 to 3.67 Å) and 2.8 Ni–Ni (2.52 Å) bonds per nm², for the two new faces together.", "The slab is bare and stoichiometric. A learned potential (PET-OMat) chose its cut and starting positions, from which r²SCAN relaxed it. A reconstruction may have been missed, and no other thickness was tried."], "structure": {"cell": {"a": 5.776, "b": 11.199, "c": 3.236}, "sites": [["Sc", "4g", 0.1269, 0.1504, 0], ["Ni", "4g", 0.1346, 0.4116, 0], ["B", "4h", 0.0211, 0.6937, 0.5], ["B", "4h", 0.1159, 0.5488, 0.5], ["B", "4h", 0.1343, 0.9675, 0.5], ["B", "4h", 0.2111, 0.8135, 0.5]], "relaxed_in": "r²SCAN", "starting_structure": "a calculated one from the Materials Project", "slab": {"atoms": 48, "thickness_A": 11.6, "surface_cell": {"a": 3.24, "b": 11.2, "gamma": 90.0}}}, "values": {"surface_energy_J_per_m2": 3.04, "work_function_eV": 4.8, "tensile_surface_stress_averaged_over_directions_N_per_m": 1.5, "outer_atoms_move_out_from_slab_middle_A": {"B": -0.27}}, "ground_state": {"method": "r²SCAN", "program": "dft", "energy_above_hull_meV_per_atom": 0, "magnetic_order": "none"}, "notes_on_the_results": {"notes": ["Another cut of this face gives 3.06 J/m²."]}, "run_times": {"this_property": ["The learned potential PET-OMat, first guess at the structure, which DFT may not use (24 atoms): 11 s on 4 vCPUs (AMD EPYC).", "The learned potential PET-OMat, screening and relaxations of candidate slabs, 4 runs: from 54 s (at most 112 atoms, 1 face) to 4.8 min (at most 112 atoms, 11 faces) on 16 vCPUs (AMD EPYC), summing to 10 min.", "r²SCAN relaxation in a fixed cell, 4 runs (cell with vacuum): from 25 s (24 atoms, 84 k-points, 6 steps) to 2.6 min (120 atoms, 20 k-points, 6 steps) on 16 vCPUs (AMD EPYC), summing to 4.9 min.", "r²SCAN single point, 7 runs: from 19 s (24 atoms, 1,020 k-points) to 2.5 min (120 atoms, 35 k-points, cell with vacuum) on 16 vCPUs (AMD EPYC), summing to 5.8 min.", "Together these used 5.6 vCPU-hours.", "These runs were for 4 cuts of its faces together."]}}